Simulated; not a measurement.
{"title": "H* → H(g), at a surface C atom on H-covered diamond(001)-2×1", "sort": "desorption of a radical", "process": "epitaxy on diamond from the vapour, or its doping, pretreatment or contamination", "equation": "H* → H(g)", "surface": "H-covered diamond(001)-2×1: rows of dimers, eight to a cell. Each dangling bond bears H. The site is the two atoms of one dimer (C and C), which each bear H. The step takes place at the first of those two atoms. In the equation, * marks a group on the surface.", "series": [{"series": "desorption of a radical, as the reaction changes (crystal: diamond; face: (001)-2×1; cover of the other sites: H; other atom's group: H; at a surface C atom)", "what_changes": "the reaction", "here": "H* → H(g)"}, {"series": "desorption of a radical, as the crystal changes (reaction: H* → H(g); face: (001)-2×1; cover of the other sites: H; other atom's group: H)", "what_changes": "the crystal", "here": "diamond, at a surface C atom"}, {"series": "desorption of a radical, as the face changes (reaction: H* → H(g); crystal: diamond; cover of the other sites: H; other atom's group: H; at a surface C atom)", "what_changes": "the face", "here": "(001)-2×1"}], "method": {"slab": "The slab has 7 atomic layers, and was built at the bulk's r²SCAN+rVV10 lattice constants. Its lowest two layers are held, as is the underside's ending of H on dimers. The top's reconstruction and cover were chosen, and weren't tested against others. For this record DFT relaxed all but the 48 held atoms of the slab's 144 (C₁₁₂H₃₂), in a periodic cell of 10.06 by 10.06 Å at 90° (1.01 nm²) that is 20 Å high.", "dft": "Plane-wave PAW DFT in our DFT code, with a cutoff of 510 eV (around which the plane waves fade out), a 2×2 mesh of k-points shifted from Γ by 0.5 and 0.5 of a step, Gaussian smearing of 0.02 eV and a dipole correction. Each gas is one molecule in a box, at the same cutoff. Structures were converged on r²SCAN+rVV10's own forces, to 0.03 eV/Å unless a doubt says otherwise, by our optimiser, in which a learned potential only chooses the next point. Each energy is then a single point with a search for lower electronic states, magnetic ones included. The values in HSE06-D3(BJ), rev-vdW-DF2, RPBE and ωB97M-V are such single points on r²SCAN+rVV10's structures, and not those methods' own minima or saddles. RPBE has no dispersion term, so can put a state that dispersion binds, as it does a large adsorbed molecule, far too high.", "search": "Where a state's sites or forms were searched, that was done with the potential PET-MAD (PET-MAD-S 1.6, learned from r²SCAN without spin), with D3(BJ) added. DFT relaxed the lowest few, and its lowest is given, passing over any that were seen to have split or swapped atoms. A lower form may exist."}, "known_errors": ["Too few measurements were found to check this sort of step. Against the measured barrier to methyl's desorption from GaAs(001), whose face and coverage needn't be ours, r²SCAN+rVV10 was 0.37 eV too low (19% of its size). On the same structures the error was 0.26 eV (13%) in HSE06-D3(BJ), 0.36 eV (18%) in rev-vdW-DF2, 0.74 eV (38%) in RPBE.", "On our structures, mostly of non-metals, VASP's single points repeated 133 of r²SCAN+rVV10's barriers to 0.008 eV on average (1% of their mean size), and 159 reaction energies to 0.012 eV (1%). A finer k-mesh moved such values by under 0.01 eV on average (under 1%), and by 0.17 eV at most.", "Energies are electronic ones, extrapolated to no smearing, with no zero-point, thermal or entropy terms and no spin–orbit coupling. They hold for this slab and coverage, and the slab's size wasn't varied for this case."], "values": [{"quantity": "desorption energy", "definition": "The energy that it takes to break the C–H bond and carry the radical to the gas, with the surface relaxed before and after. No path between the two was calculated.", "eV": {"r²SCAN+rVV10": 4.58, "HSE06-D3(BJ)": 4.64, "rev-vdW-DF2": 4.74, "RPBE": 4.44, "ωB97M-V": 4.84}, "agreement": "The slab's 4 methods with dispersion agree on the sign, and span 0.26 eV, or 6% of r²SCAN+rVV10's value. RPBE, without dispersion, has the same sign as r²SCAN+rVV10."}], "states": {"about": "All of these are r²SCAN+rVV10's, unless a key names another method. An atom's number is its place in the cell, and a bonded neighbour is any atom within about 1.3 times the sum of the covalent radii, which at a saddle can be a mere contact. Atoms' moments are Hirshfeld's. A slab's gap and edges are those of the whole thin slab at its k-points, surface states and underside included, so they aren't the material's own. Those points omit Γ, so they can overstate even the slab's gap, and serve only to compare states. The dipole is the whole cell's, and is positive where its positive end is on top.", "each": [{"state": "the surface before", "formula": "C₁₁₂H₃₂", "forms_relaxed_by_dft": 2, "bonded_neighbours_Å": {"C6": "H143 1.09, C26 1.54, C22 1.54, C7 1.63", "H143": "C6 1.09"}, "bader_charges_e": {"C6": 0.01, "H143": -0.03}, "gap_eV": {"r²SCAN+rVV10": 4.43, "HSE06-D3(BJ)": 4.77}, "band_edges_from_the_vacuum_eV": {"r²SCAN+rVV10": {"highest_filled": -4.69, "lowest_empty": -0.27}, "HSE06-D3(BJ)": {"highest_filled": -5.15, "lowest_empty": -0.38}}, "dipole_e_Å": 0.1, "positions_Å": "C6 4.22 3.77 12.18; C7 5.84 3.77 12.18; C22 3.86 2.50 11.38; C26 3.86 5.05 11.38; H143 3.79 3.77 13.19"}, {"state": "the surface after", "formula": "C₁₁₂H₃₁", "forms_relaxed_by_dft": 2, "bonded_neighbours_Å": {"C6": "C22 1.51, C26 1.51, C7 1.59"}, "bader_charges_e": {"C6": -0.09}, "moments_muB": {"cell": 1.0, "C6": 0.65}, "gap_eV": {"r²SCAN+rVV10": 2.67, "HSE06-D3(BJ)": 3.39}, "band_edges_from_the_vacuum_eV": {"r²SCAN+rVV10": {"highest_filled": -4.39, "lowest_empty": -1.72}, "HSE06-D3(BJ)": {"highest_filled": -4.82, "lowest_empty": -1.44}}, "dipole_e_Å": 0.03, "positions_Å": "C6 4.25 3.77 12.10; C7 5.83 3.77 12.18; C22 3.85 2.50 11.39; C26 3.85 5.04 11.39"}, {"state": "H in the gas", "formula": "H", "bonded_neighbours_Å": {"H1": "none"}, "bader_charges_e": {"H1": 0.0}, "moments_muB": {"molecule": 1.0, "H1": 1.0}}]}, "run_times": ["relaxations with the learned potential PET-MAD and D3(BJ), 2 runs (143 to 144 atoms): 45 to 47 s each on 8 vCPUs (AMD EPYC).", "r²SCAN+rVV10 relaxation in our DFT code, with the learned potential PET-MAD choosing the steps, 4 runs (143 to 144 atoms): 63 to 293 s each on 16 vCPUs (Intel Xeon).", "r²SCAN+rVV10 single point in our DFT code, with a search for lower electronic states, 4 runs (143 to 144 atoms): 92 to 156 s each on 16 vCPUs (Intel Xeon).", "rev-vdW-DF2 single point in our DFT code, with a search for lower electronic states, 2 runs (143 to 144 atoms): 62 to 94 s each on 16 vCPUs (AMD EPYC, Intel Xeon).", "RPBE single point in our DFT code, with a search for lower electronic states, 2 runs (143 to 144 atoms): 45 to 59 s each on 16 vCPUs (AMD EPYC, Intel Xeon).", "HSE06-D3(BJ) single point in our DFT code, with a search for lower electronic states, 2 runs (143 to 144 atoms): 274 to 1,578 s each on 16 vCPUs (AMD EPYC, Intel Xeon).", "ωB97M-V single point in our DFT code, with a search for lower electronic states, 2 runs (143 to 144 atoms): 867 to 942 s each on 16 vCPUs (AMD EPYC).", "r²SCAN+rVV10 relaxation of a molecule in our DFT code, with the learned potential PET-MAD choosing the steps (1 atoms): 35 s on 8 vCPUs (AMD EPYC).", "r²SCAN+rVV10 single point of a molecule in our DFT code, with a search for lower electronic states (1 atoms): 34 s on 8 vCPUs (AMD EPYC).", "rev-vdW-DF2 single point of a molecule in our DFT code, with a search for lower electronic states (1 atoms): 10 s on 8 vCPUs (AMD EPYC).", "RPBE single point of a molecule in our DFT code, with a search for lower electronic states (1 atoms): 7 s on 8 vCPUs (AMD EPYC).", "HSE06-D3(BJ) single point of a molecule in our DFT code, with a search for lower electronic states (1 atoms): 8 s on 8 vCPUs (AMD EPYC).", "ωB97M-V single point of a molecule in our DFT code, with a search for lower electronic states (1 atoms): 18 s on 8 vCPUs (AMD EPYC)."]}